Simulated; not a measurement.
{"formula": "LaCoGa", "space_group": "C2/m", "property": "magnetic moments under pressure", "method": {"name": "r²SCAN, from cells of slightly less and more volume with the shape and atoms relaxed, at 0 K", "program": "dft", "known_error": "In our tests of r²SCAN on three strongly magnetic metals, the net moment's fall with pressure was within 12% of the measured one in two of them, but three times too small in YFe₂, and in 29 crystals whose d ln m/d ln V was 1 or more, another meta-GGA found no magnetic order in half, and typically differed by a factor of two in the rest."}, "notes": ["The remaining notes are on the crystal's structure and ground state.", "r²SCAN puts the magnetic metals Cr, Fe and Co too low in energy beside many of their compounds, so one that has been made can seem unstable, most of all where that element is among its competing phases."], "caution": "The crystal's structure or ground state is in some doubt; see the notes after the results.", "values": {"log_moment_slope_with_log_volume": 3.88, "hydrostatic_bulk_modulus_GPa": 55.2}, "structure": {"cell": {"a": 11.251, "b": 4.371, "c": 4.992, "beta": 102.22}, "sites": [["La", "4i", 0.1248, 0, 0.3194], ["Co", "4i", 0.1957, 0, 0.8866], ["Ga", "4i", 0.4038, 0, 0.1722]], "relaxed_in": "r²SCAN", "starting_structure": "a calculated one from the Alexandria database"}, "ground_state": {"method": "r²SCAN", "program": "dft", "energy_above_hull_meV_per_atom": 57, "magnetic_order": "antiferromagnetic", "kind_of_order_is_decided_in_this_method": false}, "notes_on_the_results": {"notes": ["With 2% less and more volume (steps of 0.02 in ln V), and the shape and atoms relaxed, in the same magnetic order, the pressure changes by +1.15 and −1.06 GPa, which is a bulk modulus of 55.2 GPa. Each 1% of volume changes a by 0.27%, b by 0.09% and c by 0.45%, and the angles too.", "The integral of the spin density's size, which is 0.11 μB per atom, changes by −9.62% when squeezed and by +5.92% when stretched, so d ln m/d ln V is 3.88.", "The remaining notes are on the crystal's structure and ground state.", "Learned potentials relaxed some other structures of this formula and put them higher, and DFT didn't calculate them, so one may still be lower.", "The magnetic order is undecided, since the lowest states are too close to rank with confidence. DFT often gives a metal weak moments that the real one lacks, so this one's may not be real."]}, "run_times": {"this_property": ["r²SCAN relaxation in a fixed cell, 9 runs (12 atoms, 400 k-points, spin-polarised): from 44 s (2 steps) to 1.7 min (6 steps) on 16 vCPUs (AMD EPYC), summing to 11 min."]}}